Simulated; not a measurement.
{"formula": "PbMoO4", "space_group": "I4_1/a", "property": "the thermal expansion, the Grüneisen parameter, and the volume and bulk modulus when warm", "method": {"name": "quasi-harmonic phonons, starting from the crystal as relaxed in r²SCAN", "program": "The DFT code; the learned potential PET-OMAD; the learned potential PET-MAD; the learned potential PET-OMat", "settings": {"functional": "r2SCAN", "axes": true}, "run_in": "r²SCAN", "by_quantity": ["bulk modulus: r²SCAN, Reuss's bound at 300 K", "Grüneisen parameter: r²SCAN, quasi-harmonic to first order, at 300 K", "heat capacity: r²SCAN, quasi-harmonic to first order, at constant pressure, with the electrons' part, if any, at 300 K", "linear thermal expansion: r²SCAN, quasi-harmonic to first order, at 300 K; a mean over directions"], "in_general": "Phonons at a few wavevectors are calculated with the crystal pulled and pushed, after relaxing it in the chosen functional. Grüneisen's relation gives the expansion, at the volume of 0 K. Further anharmonicity and magnetic disorder are left out. For 50 simple crystals at 300 K, PBEsol and r²SCAN were typically 5–10% off measurement, and one time in ten a quarter off (Adachi, 2009; Corruccini and Gniewek, 1961; others). The DFT code gives the forces and stresses. Our own scripts take the compliance and the phonons by finite differences, and sum over the modes. Learned potentials, on structures that they relaxed, usually guide the choice of wavevectors and swelling.", "caveats": ["Learned potentials only chose its wavevectors and screened its stability.", "Here the full approximation takes each frequency as a straight line in the strain. In our test on seven cubic crystals, a fifth to a third of its rise over the first-order value came from that simplification.", "This first-order formula was chosen here over the full quasi-harmonic one because it matched measured expansions better, and this crystal may have been among those compared."]}, "caution": "Some of these results are doubtful; see the notes after them.", "values": {"mean_linear_thermal_expansion_at_300_K_by_r²SCAN_in_10⁻⁶/K": 18.0, "mean_linear_thermal_expansion_from_300_to_1000_K_by_r²SCAN_in_10⁻⁶/K": null, "mean_Grüneisen_parameter_at_300_K_by_r²SCAN": 1.84, "thermal_pressure_coefficient_at_300_K_by_r²SCAN_in_MPa/K": 3.96, "Reuss_bulk_modulus_at_300_K_by_r²SCAN_in_GPa": "69.6 (and 75.1 at 0 K without vibrations)", "heat_capacity_at_constant_pressure_at_300_K_by_r²SCAN_in_J/(K·mol_of_atoms)": 20.1, "volume_at_300_K_with_vibrations_by_r²SCAN_in_Å³_per_atom": "15.24 (and 14.96 without them)", "mean_linear_thermal_expansion_at_300_K_in_the_full_quasi-harmonic_approximation_by_r²SCAN_in_10⁻⁶/K": null, "share_of_the_positive_part_of_the_expansion_at_300_K_that_modes_with_a_negative_Grüneisen_parameter_cancel_by_r²SCAN_in_%": 0, "thermal_expansion_along_a_at_300_K_by_r²SCAN_in_10⁻⁶/K": 12.6, "thermal_expansion_along_b_at_300_K_by_r²SCAN_in_10⁻⁶/K": 12.6, "thermal_expansion_along_c_at_300_K_by_r²SCAN_in_10⁻⁶/K": 28.7, "lowest_thermal_expansion_in_any_direction_at_300_K_by_r²SCAN_in_10⁻⁶/K": 12.6, "highest_thermal_expansion_in_any_direction_at_300_K_by_r²SCAN_in_10⁻⁶/K": 28.7}, "structure": {"origin_choice": 2, "cell": {"a": 5.455, "c": 12.067}, "sites": [["Pb", "4a", 0, 0.25, 0.125], ["Mo", "4b", 0, 0.25, 0.625], ["O", "16f", 0.1385, 0.0165, 0.7063]], "relaxed_in": "r²SCAN", "starting_structure": "a measured one from the Crystallography Open Database"}, "notes_on_the_results": {"notes": ["Thermal expansion, quasi-harmonic to first order, in the DFT code with r²SCAN. The phonons are frozen waves at 3 special wavevectors, in supercells of up to 24 atoms, with the crystal pulled and pushed by up to 0.8%. As a check, a set that samples the zone more coarsely (2 special wavevectors, in supercells of up to 24 atoms) gives a mean coefficient of 17.9 × 10⁻⁶/K and a mean Grüneisen parameter of 1.83. Along an axis the two sets differ by up to 0.9. Both sets were chosen by the learned potentials PET-OMAD and PET-MAD, which give 17.5 and 24.9 × 10⁻⁶/K for the mean coefficient, on structures that the potentials relaxed and DFT didn't.", "At 300 K the mean linear coefficient is 18.0 × 10⁻⁶/K: 12.6 across c and 28.7 along c. The mean coefficient is 14.7 at 100 K, 17.2 at 200 K, 18.4 at 400 K and 18.6 at 500 K. By 700 K its length along an axis has changed by over 1.7%, beyond which this first-order theory isn't trusted. At face value, and if the crystal stays solid, it gives 18.8 at 700 K, 18.9 at 1000 K, 19.0 at 1300 K and an average of 18.7 from 300 to 1000 K, which isn't counted as a result. The modes and the stiffness are kept as at 0 K, so a real crystal's coefficient usually rises further when hot.", "At 300 K the coefficient is the mean Grüneisen parameter, 1.84, times the heat capacity, 2.16 J/(K cm³), over three times the bulk modulus, 73.4 GPa by Reuss's bound, all at the volume that zero-point motion gives at 0 K. The first two multiply to the thermal pressure coefficient, by which the pressure rises at fixed volume: 3.96 MPa/K. The full quasi-harmonic approximation, which lets the crystal soften as it swells, gives 21.4 × 10⁻⁶/K, which differs by over 15%, and so isn't counted as a result. In our test on alkali halides it was, in PBEsol, 30 to 60% above measurement, and in r²SCAN 10 to 25%, while the first-order value was within 10% in both. Here the full approximation takes each frequency as a straight line in the strain. In our test on seven cubic crystals, a fifth to a third of its rise over the first-order value came from that simplification.", "The lowest third of the modes, at 79 cm⁻¹ on average and with 49% of their kinetic energy on Pb, have a Grüneisen parameter of 3.33, and add 13.7 × 10⁻⁶/K to the mean coefficient. For the middle third (241 cm⁻¹, 92% on O) those are 0.92 and 3.4, and for the highest (662 cm⁻¹, 86% on O) 0.44 and 0.9. In the coarser set of wavevectors the parameters differ from these by up to 0.02, and the frequencies by up to 1%. Modes with a negative Grüneisen parameter cancel under 1% of what the rest adds. In the coarser set that share is 0%.", "If the cell were held, the thermal pressure would grow by 3.81 across c and 4.15 along c, in MPa/K. The compliances that turn that into strain, at the volume of 0 K, are S₁₁ + S₁₂ = 8.34, S₁₃ = −4.61 and S₃₃ = 15.4 per TPa.", "Zero-point motion changes the static crystal's volume by +0.55%, and warming to 300 K by a further +1.29%, which makes 15.24 Å³ per atom. That takes the bulk modulus from the static crystal's 75.1 GPa to 69.6. The heat capacity at 300 K is 19.6 J/(K·mol of atoms) at constant volume, and 20.1 at constant pressure.", "The calculated modes' frequencies follow, in cm⁻¹ at the volume of 0 K, with each one's Grüneisen parameter under an even pressure in brackets. At the zone-boundary point q = (0, 0, 1), which stands for 25.0% of the zone: 2 × 38 (5.43), 2 × 47 (4.10), 2 × 79 (3.05), 2 × 89 (4.35), 2 × 97 (2.35), 2 × 107 (0.48), 2 × 144 (2.05), 2 × 164 (1.73), 2 × 171 (0.68), 2 × 287 (0.19), 2 × 314 (0.31), 2 × 342 (0.75), 2 × 369 (0.53), 2 × 373 (0.82), 2 × 754 (0.28), 2 × 768 (0.27), 2 × 833 (0.21), 2 × 884 (0.20). At q = (1/2, 0, 1/2), which stands for 50.0% of the zone: 42 (5.25), 50 (6.57), 52 (5.88), 63 (4.41), 68 (1.57), 81 (2.50), 84 (4.72), 89 (2.30), 97 (2.22), 112 (0.96), 112 (2.19), 115 (1.61), 156 (1.78), 163 (1.35), 174 (0.35), 182 (0.75), 186 (1.83), 225 (1.41), 264 (−0.13), 297 (0.67), 303 (0.55), 306 (0.46), 311 (0.73), 340 (0.39), 354 (0.65), 359 (0.62), 368 (0.61), 373 (0.57), 749 (0.20), 757 (0.24), 760 (0.23), 779 (0.28), 804 (0.29), 876 (0.24), 882 (0.17), 885 (0.21). At q = (1/2, 1/2, 0), which stands for 25.0% of the zone: 2 × 44 (5.75), 2 × 61 (2.30), 2 × 69 (1.77), 2 × 78 (4.53), 2 × 97 (3.13), 2 × 114 (2.33), 2 × 155 (1.91), 2 × 166 (0.55), 2 × 186 (1.83), 2 × 278 (0.11), 2 × 312 (0.59), 2 × 347 (0.68), 2 × 353 (0.53), 2 × 373 (0.54), 2 × 764 (0.22), 2 × 772 (0.26), 2 × 820 (0.25), 2 × 883 (0.19). Here q is in the reciprocal axes of the conventional cell.", "In DFT the crystal is stable at the wavevectors that were calculated, near the volume that zero-point motion gives it, and hasn't been tested elsewhere. It is stable throughout the zone in the learned potentials PET-OMAD, PET-MAD and PET-OMat, on structures that the potentials relaxed and DFT didn't. Left out are defects, melting and other changes of phase, and any anharmonicity beyond the modes' shift with strain."], "on_the_method": {"caveats": ["The full quasi-harmonic approximation, which lets the crystal soften as it swells and here, as a simplification, takes each frequency as a straight line in the strain, gives 21.4 × 10⁻⁶/K, which differs by over 15%, and so isn't counted as a result. In our test on alkali halides it was, in PBEsol, 30 to 60% above measurement, and in r²SCAN 10 to 25%, while the first-order value was within 10% in both."]}}, "run_times": {"this_calculation": ["The learned potential PET-OMAD, relaxation, and quasi-harmonic phonons in supercells (12-atom unit cell): 87 s on 4 vCPUs (AMD EPYC).", "The learned potential PET-MAD, relaxation, and quasi-harmonic phonons in supercells (12-atom unit cell): 2.0 min on 4 vCPUs (AMD EPYC).", "The learned potential PET-OMat, relaxation, and quasi-harmonic phonons in supercells (12-atom unit cell): 90 s on 4 vCPUs (AMD EPYC).", "r²SCAN single point, 16 runs (12 atoms, 128 k-points): 8 to 15 s each on 4 vCPUs (Intel Xeon), summing to 3.4 min.", "r²SCAN single point, 128 runs (24 atoms): from 13 s (50 k-points, 530 eV cutoff) to 60 s (48 k-points) on 16 vCPUs, summing to 52 min.", "Together these used 14 vCPU-hours."]}}